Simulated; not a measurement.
{"material": "Sn(100) on BaO-ended BaTiO₃(001) (cubic perovskite structure)", "family": "metal films on oxides and halides", "design": {"metal": "Sn(100)", "substrate": "BaTiO3(001):BaO"}, "interface": "Sn(100) on BaO-ended BaTiO₃(001) (cubic perovskite structure)", "metal_structure": "β-tin", "model": "A clean film on a clean face, at 0 K. It is strained to a common cell with at least six of its atoms to a layer, and never to a smaller one or a multiple of that, even where the two lattices match, so it usually meets the face at many different sites. The work of adhesion is the work to part them, or twice the metal's surface energy if that is less. The contact angle follows from it by the Young–Dupré equation.", "method": "r²SCAN+rVV10 with PAW at 450 eV, in the DFT code. The learned potential PET-MAD searched for the face's reconstruction and the film's placing, and DFT relaxed the lowest that it found, with the ceramic's lower half held and the film's outer layers rigid. There is no dipole correction. Each material's crystal and surface energy, and an insulator's band edges, were calculated once beforehand, and aren't among this design's timed runs.", "check_against_measurements": {"summary": "The work of adhesion was compared with published wetting, mostly read at second hand (Harding 1970, Ogino 1973, Li 1992, Gladkikh 2015, and others). Nearly all is of liquid drops, whose works were divided by 0.78, the median ratio of the liquids' measured tensions to the calculated surface energies. On 46 pairs, changes were 0.73 J/m² off, against 0.84 for predicting none, but changes of substrate alone were no better than predicting none, and Fe, Co and Ni on silica came out about 1 J/m² too low. So the least change is supported only for a change of metal. A single contact angle, fitted to all pairs, does better, at 0.60. Pairs that reacted in the laboratory were left out, though some are allowed here, such as Ti on MgO. The angle was not scored, and the height and the barrier are unchecked. Three pairs that were found later, on Y₂O₃ and BaTiO₃, were missed by 0.4 to 0.6 J/m², and leave those figures nearly as they are. Only 16 of the listed crystals were compared, so the rest are unchecked, as are films of Sb, Bi and compounds.", "properties": {"work of adhesion": {"bar": "missed, with an error in a change of 0.73 J/m² where at most 0.45 was allowed, and 73% of signs right where 80% were needed", "least_change_taken_as_resolved": "0.8 J/m²"}}, "failed": {"a work of adhesion's change between two substrates": "an error in a change of 0.68 J/m², against a bar of 0.45 and 0.60 for predicting no change"}}, "warnings": ["There is no Hubbard U, and no spin unless the metal is a magnet, so electrons that pass to the oxide's cations are poorly described."], "caution": "Some of these results are doubtful; see the notes after them.", "work_of_adhesion_J_per_m2": 0.61, "work_to_part_J_per_m2": 0.61, "work_to_part_before_sides_relax_J_per_m2": 0.89, "work_to_part_by_PET_MAD_J_per_m2": 0.35, "given_back_as_sides_relax_J_per_m2": {"film": 0.08, "ceramic": 0.2}, "contact_angle_degrees": 88, "metal_surface_energy_J_per_m2": 0.59, "ceramic_surface_energy_mean_of_both_faces_J_per_m2": 1.28, "first_layer_above_highest_ceramic_atom_angstrom": 2.89, "first_layer_to_nearest_ceramic_atom": {"Sn–Ba": {"least_angstrom": 3.72, "mean_angstrom": 3.89, "film_atoms": 10, "film_atoms_near_the_least": 9, "near_means_within_angstrom": 0.35}, "Sn–O": {"least_angstrom": 2.03, "mean_angstrom": 3.77, "film_atoms": 10, "film_atoms_near_the_least": 1, "near_means_within_angstrom": 0.35}, "Sn–Ti": {"least_angstrom": 4.74, "mean_angstrom": 5.6, "film_atoms": 10, "film_atoms_near_the_least": 1, "near_means_within_angstrom": 0.35}}, "in_the_top_angstrom_of_a_cell_of_the_bare_face": "1 O and 1 Ba", "area_angstrom2": 95.2, "film_principal_strains": [0.0457, -0.0168], "angle_as_laid_between_film_shortest_in_plane_bond_and_face_shortest_repeat_degrees": 0.0, "k_mesh": [3, 3, 1], "electron_barrier_with_HSE06_edges_eV": 1.44, "ceramic_HSE06_gap_on_its_mesh_eV": 3.25, "barrier_range_over_the_middle_atoms_eV": 1.16, "barrier_definition": "The bulk's HSE06 conduction edge, lined up on the electrostatic potential at the slab's middle atoms, less the slab's r²SCAN+rVV10 Fermi level. The range is the span of those atoms' line-ups. That span is between single sites of a thin, relaxed slab, and isn't the mean's error. In 173 test designs the innermost atoms alone moved the mean by at most about 0.25 eV.", "bulk_HSE06_and_r2SCAN_edges_seconds_on_16_CPUs": 14, "structure_relaxed_by_PET_MAD": {"cell_angstrom": [[3.982, 7.965, 0.0], [-7.965, 7.965, 0.0], [0.0, 0.0, 33.294]], "elements": ["Ba", "Ba", "Ba", "Ba", "Ba", "Ba", "O", "O", "O", "O", "O", "O", "Ti", "Ti", "Ti", "Ti", "Ti", "Ti", "O", "O", "O", "O", "O", "O", "O", "O", "O", "O", "O", "O", "Ba", "Ba", "Ba", "Ba", "Ba", "Ba", "O", "O", "O", "O", "O", "O", "Ti", "Ti", "Ti", "Ti", "Ti", "Ti", "O", "O", "O", "O", "O", "O", "O", "O", "O", "O", "O", "O", "Ba", "Ba", "Ba", "Ba", "Ba", "Ba", "O", "O", "O", "O", "O", "O", "Ti", "Ti", "Ti", "Ti", "Ti", "Ti", "O", "O", "O", "O", "O", "O", "O", "O", "O", "O", "O", "O", "Sn", "Sn", "Sn", "Sn", "Sn", "Sn", "Sn", "Sn", "Sn", "Sn", "Sn", "Sn", "Sn", "Sn", "Sn", "Sn", "Sn", "Sn", "Sn", "Sn", "Sn", "Sn", "Sn", "Sn", "Sn", "Sn", "Sn", "Sn", "Sn", "Sn", "Sn", "Sn", "Sn", "Sn", "Sn", "Sn", "Sn", "Sn", "Sn", "Sn"], "positions_angstrom": [[-0.015, 11.934, 15.523], [-4.019, 7.971, 15.546], [-3.991, 11.951, 15.542], [-3.989, 15.913, 15.542], [-0.02, 4.015, 15.549], [-0.02, 7.967, 15.516], [-1.967, 1.996, 16.035], [-1.983, 5.992, 15.446], [-1.998, 9.953, 15.432], [-5.956, 5.982, 15.441], [-5.944, 9.974, 15.444], [2.014, 5.974, 15.446], [1.967, 9.952, 13.386], [-2.042, 5.989, 13.621], [-2.057, 9.955, 13.608], [-2.036, 13.926, 13.61], [-6.017, 9.942, 13.62], [1.954, 5.946, 13.617], [0.081, 9.96, 13.622], [-3.953, 5.971, 13.54], [-3.963, 9.963, 13.533], [-3.955, 13.946, 13.541], [-0.018, 2.003, 13.622], [0.028, 5.984, 13.545], [-1.969, 3.936, 13.627], [-1.98, 7.964, 13.534], [-1.978, 11.949, 13.542], [-5.968, 7.984, 13.55], [1.998, 4.002, 13.541], [2.016, 8.032, 13.623], [-4.021, 4.016, 11.503], [-3.992, 7.966, 11.503], [-3.99, 11.943, 11.502], [0.027, -0.036, 11.503], [0.026, 4.014, 11.506], [-0.039, 7.933, 11.506], [-1.988, 1.994, 11.546], [-1.983, 5.951, 11.462], [-1.964, 9.957, 11.466], [-5.968, 5.977, 11.461], [-5.995, 9.961, 11.467], [1.995, 6.0, 11.466], [-1.991, 1.991, 9.522], [-1.991, 5.974, 9.522], [-1.991, 9.956, 9.522], [-5.974, 5.974, 9.522], [-5.974, 9.956, 9.522], [1.991, 5.974, 9.522], [0.0, 9.956, 9.522], [-3.982, 5.974, 9.522], [-3.982, 9.956, 9.522], [-3.982, 13.938, 9.522], [-0.0, 1.991, 9.522], [0.0, 5.974, 9.522], [-1.991, 3.982, 9.522], [-1.991, 7.965, 9.522], [-1.991, 11.947, 9.522], [-5.974, 7.965, 9.522], [1.991, 3.982, 9.522], [1.991, 7.965, 9.522], [-3.973, 3.991, 7.445], [-3.973, 7.974, 7.445], [-3.973, 11.956, 7.445], [-7.955, 7.974, 7.445], [0.009, 3.991, 7.445], [0.009, 7.974, 7.445], [1.979, 9.943, 7.501], [-2.004, 5.961, 7.501], [-2.004, 9.943, 7.501], [-2.004, 13.925, 7.501], [-5.986, 9.943, 7.501], [1.979, 5.961, 7.501], [-1.915, 2.065, 5.63], [-1.915, 6.048, 5.63], [-1.915, 10.03, 5.63], [-5.898, 6.048, 5.63], [-5.898, 10.03, 5.63], [2.067, 6.048, 5.63], [-0.102, 9.892, 5.5], [-4.084, 5.91, 5.5], [-4.084, 9.892, 5.5], [-4.084, 13.875, 5.5], [-0.102, 1.928, 5.5], [-0.102, 5.91, 5.5], [-2.054, 3.88, 5.5], [-2.054, 7.863, 5.5], [-2.054, 11.845, 5.5], [-6.037, 7.863, 5.5], [1.928, 3.88, 5.5], [1.928, 7.863, 5.5], [0.713, 15.526, 19.162], [-4.046, 10.811, 19.065], [-4.838, 13.746, 19.114], [-5.882, 17.873, 18.095], [1.634, 12.62, 19.11], [-0.637, 9.085, 19.125], [-1.438, 12.362, 19.081], [-2.316, 15.348, 19.072], [-3.016, 18.253, 19.074], [-3.787, 22.111, 19.066], [-0.004, 6.815, 21.916], [-0.81, 9.961, 21.946], [-1.607, 13.077, 21.94], [-2.453, 16.284, 21.893], [-3.225, 19.401, 21.89], [0.949, 14.72, 21.984], [0.122, 17.91, 21.913], [-4.636, 13.038, 21.951], [-5.465, 16.477, 21.962], [1.75, 11.568, 21.892], [0.755, 15.502, 24.861], [-4.024, 10.724, 24.861], [-4.82, 13.91, 24.861], [-5.616, 17.096, 24.861], [1.552, 12.317, 24.861], [-0.638, 9.131, 24.861], [-1.435, 12.317, 24.861], [-2.232, 15.503, 24.861], [-3.028, 18.688, 24.861], [-3.824, 21.874, 24.861], [-0.041, 6.741, 27.794], [-0.838, 9.927, 27.794], [-1.634, 13.113, 27.794], [-2.431, 16.299, 27.794], [-3.227, 19.485, 27.794], [0.954, 14.706, 27.794], [0.158, 17.892, 27.794], [-4.621, 13.113, 27.794], [-5.417, 16.299, 27.794], [1.751, 11.52, 27.794]]}, "structure_relaxed_by_DFT": {"cell_angstrom": [[3.982, 7.965, 0.0], [-7.965, 7.965, 0.0], [0.0, 0.0, 33.294]], "elements": ["Ba", "Ba", "Ba", "Ba", "Ba", "Ba", "O", "O", "O", "O", "O", "O", "Ti", "Ti", "Ti", "Ti", "Ti", "Ti", "O", "O", "O", "O", "O", "O", "O", "O", "O", "O", "O", "O", "Ba", "Ba", "Ba", "Ba", "Ba", "Ba", "O", "O", "O", "O", "O", "O", "Ti", "Ti", "Ti", "Ti", "Ti", "Ti", "O", "O", "O", "O", "O", "O", "O", "O", "O", "O", "O", "O", "Ba", "Ba", "Ba", "Ba", "Ba", "Ba", "O", "O", "O", "O", "O", "O", "Ti", "Ti", "Ti", "Ti", "Ti", "Ti", "O", "O", "O", "O", "O", "O", "O", "O", "O", "O", "O", "O", "Sn", "Sn", "Sn", "Sn", "Sn", "Sn", "Sn", "Sn", "Sn", "Sn", "Sn", "Sn", "Sn", "Sn", "Sn", "Sn", "Sn", "Sn", "Sn", "Sn", "Sn", "Sn", "Sn", "Sn", "Sn", "Sn", "Sn", "Sn", "Sn", "Sn", "Sn", "Sn", "Sn", "Sn", "Sn", "Sn", "Sn", "Sn", "Sn", "Sn"], "positions_angstrom": [[-0.013, 11.944, 15.49], [-4.006, 7.968, 15.502], [-3.991, 11.95, 15.512], [-3.979, 15.912, 15.505], [-0.005, 4.016, 15.512], [-0.014, 7.962, 15.477], [-1.964, 1.967, 16.075], [-1.983, 5.985, 15.434], [-1.994, 9.95, 15.422], [-5.959, 5.976, 15.431], [-5.948, 9.971, 15.432], [2.011, 5.971, 15.435], [1.977, 9.955, 13.361], [-2.028, 5.994, 13.597], [-2.043, 9.963, 13.587], [-2.023, 13.93, 13.587], [-6.004, 9.946, 13.595], [1.968, 5.95, 13.594], [0.079, 9.956, 13.61], [-3.958, 5.968, 13.528], [-3.965, 9.96, 13.525], [-3.959, 13.944, 13.529], [-0.023, 1.999, 13.613], [0.026, 5.981, 13.531], [-1.969, 3.926, 13.619], [-1.981, 7.957, 13.523], [-1.978, 11.945, 13.529], [-5.966, 7.978, 13.536], [2.0, 3.998, 13.529], [2.016, 8.028, 13.61], [-4.019, 4.017, 11.489], [-3.989, 7.967, 11.49], [-3.988, 11.944, 11.489], [0.03, -0.037, 11.489], [0.03, 4.016, 11.493], [-0.037, 7.933, 11.491], [-1.987, 1.993, 11.536], [-1.984, 5.948, 11.468], [-1.963, 9.955, 11.47], [-5.968, 5.976, 11.465], [-5.995, 9.96, 11.472], [1.995, 5.999, 11.469], [-1.991, 1.991, 9.522], [-1.991, 5.974, 9.522], [-1.991, 9.956, 9.522], [-5.974, 5.974, 9.522], [-5.974, 9.956, 9.522], [1.991, 5.974, 9.522], [0.0, 9.956, 9.522], [-3.982, 5.974, 9.522], [-3.982, 9.956, 9.522], [-3.982, 13.938, 9.522], [0.0, 1.991, 9.522], [0.0, 5.974, 9.522], [-1.991, 3.982, 9.522], [-1.991, 7.965, 9.522], [-1.991, 11.947, 9.522], [-5.974, 7.965, 9.522], [1.991, 3.982, 9.522], [1.991, 7.965, 9.522], [-3.973, 3.991, 7.445], [-3.973, 7.974, 7.445], [-3.973, 11.956, 7.445], [-7.955, 7.974, 7.445], [0.009, 3.991, 7.445], [0.009, 7.974, 7.445], [1.979, 9.943, 7.501], [-2.004, 5.961, 7.501], [-2.004, 9.943, 7.501], [-2.004, 13.925, 7.501], [-5.986, 9.943, 7.501], [1.979, 5.961, 7.501], [-1.915, 2.065, 5.63], [-1.915, 6.048, 5.63], [-1.915, 10.03, 5.63], [-5.898, 6.048, 5.63], [-5.898, 10.03, 5.63], [2.067, 6.048, 5.63], [-0.102, 9.892, 5.5], [-4.084, 5.91, 5.5], [-4.084, 9.892, 5.5], [-4.084, 13.875, 5.5], [-0.102, 1.928, 5.5], [-0.102, 5.91, 5.5], [-2.054, 3.88, 5.5], [-2.054, 7.863, 5.5], [-2.054, 11.845, 5.5], [-6.037, 7.863, 5.5], [1.928, 3.88, 5.5], [1.928, 7.863, 5.5], [0.675, 15.522, 19.132], [-4.016, 10.81, 19.094], [-4.862, 13.737, 19.068], [-5.902, 17.905, 18.102], [1.639, 12.682, 19.066], [-0.698, 9.112, 19.059], [-1.449, 12.42, 18.998], [-2.351, 15.361, 19.084], [-2.985, 18.271, 18.95], [-3.79, 22.164, 19.052], [0.001, 6.728, 21.916], [-0.75, 9.853, 21.912], [-1.571, 12.947, 21.9], [-2.43, 16.216, 21.906], [-3.175, 19.277, 21.822], [0.91, 14.789, 21.946], [0.123, 17.967, 21.93], [-4.65, 13.124, 21.921], [-5.478, 16.467, 21.94], [1.765, 11.612, 21.849], [0.753, 15.501, 24.849], [-4.026, 10.722, 24.849], [-4.822, 13.908, 24.849], [-5.619, 17.094, 24.849], [1.55, 12.315, 24.849], [-0.641, 9.129, 24.849], [-1.437, 12.315, 24.849], [-2.234, 15.501, 24.849], [-3.03, 18.687, 24.849], [-3.827, 21.873, 24.849], [-0.043, 6.74, 27.783], [-0.84, 9.926, 27.783], [-1.636, 13.112, 27.783], [-2.433, 16.297, 27.783], [-3.229, 19.483, 27.783], [0.952, 14.704, 27.783], [0.156, 17.89, 27.783], [-4.623, 13.112, 27.783], [-5.42, 16.298, 27.783], [1.749, 11.519, 27.783]]}, "notes_on_the_results": {"warnings": ["This interface has reacted: the film has pulled 1 O out of place, breaking each one's shortest bond to the ceramic. So these works are not those of an intact interface.", "The first layer has been pulled out of shape. For 1 of its 10 Sn, the nearest atom of the film's other layers is 4.11 Å away, against 3.05 Å as it was laid. Parting the film just behind that layer wasn't calculated.", "The ceramic's top, from which the height is taken, is at its highest O, and 0.64 Å above the bare face's. Of the atoms in its outer 1 Å, 1 of 6 O has risen by 0.64 Å and 4 of 6 Ba have risen by 0.10 to 0.11 Å. The rest have kept their heights within 0.1 Å."]}, "run_times": ["search of a film's placings with PET-MAD (130 atoms): 114 s on 16 vCPUs (AMD EPYC).", "r²SCAN+rVV10 relaxation of a slab, 5 runs (40 to 130 atoms): 44 to 2,092 s each on 16 vCPUs (AMD EPYC, Intel Xeon).", "r²SCAN+rVV10 levels of a slab (130 atoms): 128 s on 16 vCPUs (AMD EPYC)."]}